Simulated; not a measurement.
{"formula": "RbAgO2", "space_group": "Cmcm", "property": "refractive index and optical absorption", "method": {"name": "r²SCAN by independent particles, moved to HSE06's gap, without excitons, local fields, phonons or spin–orbit coupling", "program": "dft", "known_error": "In our tests on 54 crystals with direct gaps over 1.2 eV, it missed the refractive index measured below the gap by 3% on average, while Abbe numbers were about a quarter too high, and absorption near the edge was often only half the measured."}, "notes": ["If this gap lies between the filled and the empty d levels of Ag, excitations within that shell can absorb light far below it.", "The onsets share the error of HSE06's gap. In our one test on a compound with trivalent Cu, Ag or Au, the mixed-valent AgO, HSE06's gap was a few tenths of an eV narrower than the measured one, though it often overstates other metals' gaps between d levels.", "Coordinates of k are in the reciprocal axes of the conventional cell.", "The remaining notes are on the crystal's structure and ground state.", "In our tests on oxides and fluorides of Cu or Ag that is beyond divalent, the gap in r²SCAN was typically 45 to 65% narrower than HSE06's, which may itself be too wide."], "caution": "The crystal's structure or ground state is in some doubt; see the notes after the results.", "structure": {"cell": {"a": 4.585, "b": 12.432, "c": 5.942}, "sites": [["Rb", "4c", 0, 0.2024, 0.25], ["Ag", "4c", 0, 0.4973, 0.25], ["O", "8f", 0, 0.3922, 0.5054]], "relaxed_in": "r²SCAN", "starting_structure": "a calculated one from the Materials Project"}, "values": {"refractive_index_at_long_wavelengths": 1.96, "electronic_permittivity": 3.84, "refractive_index_at_589_nm": 2.07, "refractive_index_at_589_nm_by_polarisation": {"along a": 1.6, "along b": 2.15, "along c": 2.38}, "birefringence_at_long_wavelengths": 0.641, "birefringence_at_589_nm": 0.782, "abbe_number": 11, "onset_of_direct_absorption_at_1_per_μm_eV": 3.27, "onset_above_band_gap_eV": 0.51, "onset_of_direct_absorption_at_10_per_μm_eV": 3.88, "direct_absorption_at_589_nm_per_μm": 0, "efficiency_of_an_ideal_solar_cell_0.5_μm_thick_by_direct_absorption_percent": 1.9}, "ground_state": {"method": "r²SCAN", "program": "dft", "energy_above_hull_meV_per_atom": 0, "magnetic_order": "none"}, "notes_on_the_results": {"notes": ["Every transition is moved up by 1.33 eV, which makes the least direct gap 3.16 eV, as in HSE06. The band gap in HSE06 is 2.75 eV, and without phonons nothing is absorbed between the two.", "The transition across r²SCAN's least direct gap, at a point near k = (0.41, 0, 0), is forbidden or nearly so: its Kane energy 2|p|²/m is under 0.01 eV. The first transition at that point whose mean Kane energy is 1 eV or more lies 2.06 eV higher.", "The polarisations' onsets lie close together: their spread, from where one reaches 1 per μm to where all do, is 0.04 eV.", "Up to 10 eV, the mean ε₂, smoothed by 0.1 eV, has peaks of 11 at 4.5 eV, 3.1 at 7.4 eV and 1.9 at 8.1 eV.", "Sunlight (AM1.5G) offers 3.5 mA/cm² above the band gap of 2.75 eV, of which a film 500 nm thick on a mirror, with no reflection at its front, absorbs 0.9 by direct transitions. With only the radiative loss of a perfect absorber with that gap, a film's efficiency would be 1.9%. With so indirect a gap a real film also absorbs with a phonon's help, as silicon does, and could be far more efficient.", "In hindsight, the test on AgO probably shows no error of HSE06's.", "The remaining notes are on the crystal's structure and ground state.", "Only estimates put some other structures of this formula higher, so one may still be lower. They rest partly on a stored DFT result in the DFT code's r²SCAN+rVV10, shifted by a fit to the scale of the DFT code's r²SCAN, and partly on a structure that a learned potential relaxed, and DFT didn't."]}, "run_times": {"this_property": ["HSE06 single point with band energies (8 atoms, 135 k-points, bands at 9 k-points): 17 s on 16 vCPUs (Intel Xeon).", "r²SCAN single point with independent-particle optics (8 atoms, 96 k-points, 48-point k-mesh for the optics, 73 bands, k·p interpolation between the k-points): 33 s on 4 vCPUs (Intel Xeon).", "r²SCAN single point with independent-particle optics (8 atoms, 96 k-points, 1 k-point for the optics, 14 empty bands): 10 s on 4 vCPUs (Intel Xeon).", "Together these used 7.4 vCPU-minutes."]}}